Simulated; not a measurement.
{"formula": "PbAs2I8", "space_group": "P-1", "property": "electric field gradients and quadrupole couplings", "method": {"name": "r²SCAN+rVV10", "program": "dft", "known_error": "In our tests on 74 crystals, 83 quadrupole couplings of various elements lay typically 10% from the measured ones, and within 25% four times in five, though small ones can be far off."}, "notes": ["The gradients are for atoms at rest. Vzz is the tensor's principal value of largest size. A coupling is the size of eQVzz/h, for the isotope's tabulated quadrupole moment Q (Stone, IAEA, INDC(NDS)-0833, 2021). A site's number counts its element's sites in the structure's order.", "Spin–orbit coupling is left out, which can move the gradients at and beside Pb and I. In our tests it moved some heavy elements' by next to nothing, and Bi's in Bi₂Se₃ by over half.", "We haven't compared a gradient at Pb with measurement, so the known error doesn't cover it.", "The remaining notes are on the crystal's structure and ground state.", "Without spin–orbit coupling, the gap in r²SCAN+rVV10 of a compound of Pb, Bi or Po can be far wider than the real one, as it is in PbTe and Bi₂Te₃.", "With spin–orbit coupling a gap in r²SCAN+rVV10 is usually too narrow, so it needn't be nearer the real one than the gap without."], "caution": "Some of these results are doubtful; see the notes after them.", "structure": {"cell": {"a": 4.339, "b": 10.064, "c": 10.107, "alpha": 83.75, "beta": 91.23, "gamma": 89.16}, "sites": [["Pb", "1a", 0, 0, 0], ["As", "2i", 0.3928, 0.2685, 0.287], ["I", "2i", 0.0154, 0.054, 0.3092], ["I", "2i", 0.0138, 0.5399, 0.7827], ["I", "2i", 0.4501, 0.2855, 0.5393], ["I", "2i", 0.4839, 0.2326, 0.9446]], "relaxed_in": "r²SCAN+rVV10", "starting_structure": "a calculated one from the Alexandria database"}, "values": {"sites": {"Pb": {"Vzz_1e21_V_per_m2": 12.7, "asymmetry": 0.55}, "As": {"Vzz_1e21_V_per_m2": -9.43, "asymmetry": 0.83, "isotope": "75As", "quadrupole_coupling_size_MHz": 70.9, "highest_NQR_line_MHz": 39.3}, "I1": {"Vzz_1e21_V_per_m2": 57.1, "asymmetry": 0.22, "Vzz_axis": "towards a neighbouring As", "isotope": "127I", "quadrupole_coupling_size_MHz": 950, "highest_NQR_line_MHz": 282}, "I2": {"Vzz_1e21_V_per_m2": 75.2, "asymmetry": 0.48, "Vzz_axis": "towards a neighbouring As", "isotope": "127I", "quadrupole_coupling_size_MHz": 1250, "highest_NQR_line_MHz": 360}, "I3": {"Vzz_1e21_V_per_m2": 88.3, "asymmetry": 0.04, "Vzz_axis": "towards a neighbouring As", "isotope": "127I", "quadrupole_coupling_size_MHz": 1469, "highest_NQR_line_MHz": 441}, "I4": {"Vzz_1e21_V_per_m2": 11.3, "asymmetry": 0.97, "Vzz_axis": "at 48° to its shortest bond (to Pb)", "isotope": "127I", "quadrupole_coupling_size_MHz": 188, "highest_NQR_line_MHz": 50.1}}}, "ground_state": {"method": "r²SCAN+rVV10", "program": "dft", "energy_above_hull_meV_per_atom": 25, "magnetic_order": "none"}, "notes_on_the_results": {"notes": ["By Löwdin's projections, I1's p orbital along the axis of Vzz holds 1.42 electrons, and the two across it 1.83 each on average; I2's p orbital along the axis of Vzz holds 1.32 electrons, and the two across it 1.86 each on average; I3's p orbital along the axis of Vzz holds 1.27 electrons, and the two across it 1.92 each on average. These counts move charge from anions to cations, so they compare only between sites with like neighbours, and to about 0.03 electron. In our tests such counts followed large changes of a gradient, but not always those of about 10%.", "Where the asymmetry is near 1, Vzz's sign and axis say little.", "The remaining notes are on the crystal's structure and ground state.", "The crystal's relaxation moved far from the starting structure."]}, "run_times": {"this_property": ["r²SCAN+rVV10 single point with electric field gradients (11 atoms, 90 k-points): 16 s on 16 vCPUs (Intel Xeon).", "r²SCAN+rVV10 single point (11 atoms, 90 k-points): 26 s on 16 vCPUs (Intel Xeon).", "Together these used 11 vCPU-minutes."]}}